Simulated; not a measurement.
{"formula": "Sm2Mn3Sb4S12", "space_group": "P-1", "property": "a lanthanide's 4f levels, the gap with them, and whether a valence holds", "method": {"name": "r²SCAN+U on the 4f shell, starting from the crystal as relaxed in r²SCAN", "program": "our DFT code", "settings": {"U": 5, "valence": 3}, "run_in": "r²SCAN+U, with Sm³⁺ and U = 5 eV", "in_general": "The crystal is recalculated, unmoved, with U on the 4f electrons, their spins usually parallel, without spin–orbit coupling or multiplets. Gaps are mostly too narrow: at U = 5 eV, EuO gets 0.3 eV in its measured cell, against 0.9 measured (Steeneken, arXiv:1203.6771), and less if relaxed without U. Trivalent ions' 4f levels lie too low against anions' states (empty ones by 1.5–2.5 eV in four oxides), widening Ce³⁺'s gaps. Our DFT code or VASP gives the states and their weights on the 4f shell, and our own scripts steer the shell to its valence and read the levels from those weights.", "caveats": ["This method tends to put a trivalent ion's 4f levels too low against an anion's states. At U = 5 eV, measured gaps put that error at 1.5 to 2.5 eV for the empty levels of four oxides. Filled levels seem at least as far off, and the error may be different beside other anions.", "The U of 5 eV was chosen here among published values, partly by the measured gaps of the lanthanides' sesquioxides, which may have included this crystal.", "Our PAW files hold the 4f electrons of Sm in the core, as those of a trivalent ion, so its 4f moments and levels are left out unless a method treats that shell by name."]}, "structure": {"cell": {"a": 3.877, "b": 10.202, "c": 12.133, "alpha": 93.6, "beta": 98.51, "gamma": 100.7}, "sites": [["Sm", "2i", 0.1135, 0.3455, 0.8622], ["Mn", "1a", 0, 0, 0], ["Mn", "2i", 0.2229, 0.9937, 0.3822], ["Sb", "2i", 0.2829, 0.7349, 0.8201], ["Sb", "2i", 0.493, 0.3351, 0.5523], ["S", "2i", 0.0832, 0.4712, 0.6526], ["S", "2i", 0.1373, 0.0857, 0.1964], ["S", "2i", 0.187, 0.862, 0.544], ["S", "2i", 0.2677, 0.443, 0.1018], ["S", "2i", 0.4174, 0.8187, 0.024], ["S", "2i", 0.478, 0.1967, 0.7123]], "relaxed_in": "r²SCAN", "starting_structure": "a measured one from the Crystallography Open Database"}, "values": {"band_gap_with_the_4f_electrons_by_r²SCAN+U_in_eV": 0.19, "position_of_the_highest_filled_4f_level_by_r²SCAN+U_in_eV": -5.8, "position_of_the_lowest_empty_4f_level_by_r²SCAN+U_in_eV": 0.2, "whether_the_4f_shell_keeps_its_valence_in_r²SCAN+U": true}, "notes_on_the_results": {"notes": ["4f levels: our DFT code calculated the crystal again in r²SCAN+U, with U − J = 5 eV on Sm's 4f electrons, which are in the valence, without spin–orbit coupling and without moving an atom. It started Sm as Sm³⁺, 4f⁵, with all 4f spins parallel. Its U acts on the neutral atom's orbitals, made orthogonal to their neighbours'.", "The shell keeps that count. Its empty orbitals take 0.14 electrons more, by mixing with the neighbours' states.", "The highest filled 4f level is centred 5.8 eV below the top of the filled states that are less than half 4f, and the lowest empty one 0.2 eV above that top. This method tends to put a trivalent ion's 4f levels too low against an anion's states. At U = 5 eV, measured gaps put that error at 1.5 to 2.5 eV for the empty levels of four oxides. Filled levels seem at least as far off, and the error may be different beside other anions.", "Band gap with the 4f electrons: 0.19 eV, from states that are 0% 4f to states that are 96% 4f. Between the states that are less than half 4f, it is about 1.3 eV.", "The spin moment on Sm, by Hirshfeld's partition, is 5.12 μB, and the net spin moment 10.00 μB per formula unit. By Hund's rules the free ion has an orbital moment too, which is left out here, and which opposes the spin, for J = 5/2 and gJ = 0.71 μB.", "Which orbitals start filled was chosen by a search in PBEsol+U, which doesn't prove that no filling is lower.", "That search and a first r²SCAN+U run were in our DFT code. The final run began from the first one's filling, and was free to descend from it to a nearby lower state.", "Our comparisons with measurement were made on an earlier build, with other PAW data, and haven't been repeated on this one."]}, "run_times": {"this_calculation": ["Our DFT code, r²SCAN+U ground state and band edges, after a search of 4f occupations in PBEsol+U (42 atoms, 8 k-points, spin-polarised): 34 min on 32 vCPUs (AMD EPYC).", "Our DFT code, r²SCAN+U ground state and band edges, from the first run's 4f occupations (42 atoms, 8 k-points, spin-polarised): 3.1 min on 16 vCPUs (Intel Xeon).", "Together these used 19 vCPU-hours."]}}